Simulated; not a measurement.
{"property": "formation energy and charge levels of a defect in a 2D semiconductor or insulator", "host": "monolayer GeSe (puckered)", "formula": "GeSe", "defect": "F on a site of Se", "symbol": "F_Se", "series": ["Atoms on a site of Se, in monolayer GeSe, with what is put in changing", "Monolayers with F on the site of an anion, with the host changing"], "method": "Plane-wave PAW DFT in our DFT code, on a free-standing monolayer that repeats only in its plane, with no symmetry and no vibrations. r²SCAN+rVV10 made 98 rough relaxations in a cell of 48 sites at one k-point, from different sites, remade bonds, random moves and net spins, and from the lowest neutral shapes among 120 relaxations in the learned potential PET-MAD and in another. r²SCAN+rVV10 relaxed the lowest few at each charge in the main cell of 100 sites at Γ, and HSE06, which has no dispersion here, relaxed the lowest few of those, and each charge's shape at the next. r²SCAN+rVV10 also tried HSE06's lowest. rev-vdW-DF2 relaxed only r²SCAN+rVV10's lowest, or failing that HSE06's. Each of these three functionals has its own lattice, which is held. Forces were brought under 0.025 eV/Å. The charges from −2 to +2 were tried. The screened hybrid is a single point on HSE06's structure. It is r²SCAN with a share of exact exchange that follows the sheet's calculated screening, from 8% at short range to 100% at long range. Spin–orbit coupling is only in the values that name it, which are single points with any moment along the normal. Each listed charge's lowest state in the main cell was tested by our DFT code's search for lower electronic states. A charged cell is corrected to a lone defect by our own form of the dielectric-slab correction (after Komsa and others, Phys. Rev. X 4, 031044), with r²SCAN+rVV10's static polarisabilities and the far atoms' potentials.", "lab_check_and_known_error": "This kind missed its lab check for levels, sites and ionisation energies, and passed it for the type of doping. The levels were measured by tunnelling in Mo and W dichalcogenides on substrates, while these sheets are free, and are themselves uncertain by 0.1 to 0.35 eV. With spin–orbit shifts added, HSE06's one-electron levels missed 21 measured depths by 0.30 eV on average (14% of the gap, against a mark of 10%), mostly by being shallower, and ordered 87% of clearly different pairs rightly. Its charge transition levels missed 12 by 0.29 eV (15%), the screened hybrid's by 0.27 (14%), and both ordered only 55% rightly. HSE06 had the measured type of doping in 24 of 26 cases, and the site, shape or spin in 10 of 14, some of them measured on thicker crystals, and two hosts' ionisation energies missed by 3% on average. Before doubtful measurements were set aside those were 25 of 29, 10 of 15 and, for three hosts, 6%. No formation energy was checked against a measurement. In r²SCAN+rVV10, and mostly in Mo and W dichalcogenides, a cell about twice as large moved formation energies and levels by 0.02 eV on average (under 1% of the mean energy or gap), though a shallow carrier's can move by 0.2. In that functional VASP repeated 49 formation energies to 0.02 eV on average (0.7% of their mean size), and 99 levels to under 0.01 eV (0.3% of the gap). In 59 cases from across this kind, a search with three times the starts found an HSE06 state that was over 0.1 eV lower (4% of a typical gap) at 10 of 195 charges, by up to 0.85 eV, though at none in a Mo or W dichalcogenide.", "definitions": "A defect counts as named while its guests stay near their sites and no other atom leaves its own by most of a bond. Other defects of the same atoms, such as swaps, weren't searched in full. Charge transition levels are thermodynamic, between the lowest shapes and spins found at each charge, and include the weakly screened energy of charging a sheet in vacuum. Of the band gaps, only the screened hybrid's and G₀W₀'s have that energy too, so a level just beyond another method's edge (a negative depth) can be inside a free sheet's gap. The screened hybrid's depths can be a few tenths of an eV too large, as its gap is mostly wider than G₀W₀'s and lacks spin–orbit coupling. A substrate or a dielectric would narrow the gap, and make donors and acceptors shallower. A carrier spreads over the cell if its mean weight on the outer half of the atoms is over 60% of that on all. A charge that is only such a carrier isn't counted, and a method that doesn't hold a charge has no value for its levels. A defect that is positive at mid-gap acts as a donor, and one that is negative as an acceptor, while a neutral one may still be a deep trap. There two charges are given where a level lies within 0.1 eV, and a neutral defect's spread carrier counts as given up. The screening length is 2π times the in-plane polarisability. One-electron levels are Kohn–Sham eigenvalues above that method's valence band, aligned by the far atoms with no charge correction. They're among the ten bands on either side of the last filled one, less those that spread over the cell. Without spin or spin–orbit coupling each holds two electrons. HSE06's solid reservoirs have r²SCAN+rVV10's cells, which are scaled to its own minimum unless they hold layers, chains or molecules. In a limit that is rich in one of the host's elements, the monolayer sets the other's, and no further compound is considered. A method in which the monolayer is unstable against its elements has no such limits. Heights count from the bent sheet, and nearest atoms are in Å from the defect's middle, with z along the normal. Moments are Hirshfeld's. A small v is a vacancy.", "notes": ["F_Se(+1) ended with another shape in rev-vdW-DF2 than it started with.", "F_Se(0) is counted, in r²SCAN+rVV10 and the runs that start from it, with another shape. There: One Ge lies 1.46 Å inwards and 0.53 Å sideways from a site of Ge, with 2 Se at 2.49 and 2.54 Å and 2 Ge at 2.65 and 2.70 Å. One F lies 0.71 Å outwards and 1.01 Å sideways from a site of Se, with 1 Ge at 1.83 Å. From it, that site's other neighbours are 1 Ge at 2.98 Å. Those two sites are 2.53 Å apart. The sheet bends by 0.4 Å across the cell.", "F_Se(-2) bends or strains the whole cell, so its energy depends on the cell's size.", "F_Se(-2) fits the model of its charge poorly, so its correction is less sure.", "At the charge +2, r²SCAN+rVV10 didn't hold a further hole at the defect.", "In the screened hybrid the charge -2 isn't listed as stable, since it's the lowest only at Fermi levels where the perfect sheet itself traps carriers, or within 0.05 eV of those."], "host_values": {"lattice_constants_Å": {"HSE06": [3.798, 4.605], "r²SCAN+rVV10": [3.765, 4.633], "rev-vdW-DF2": [3.96, 4.285]}, "bonds_in_HSE06_Å": {"Ge–Se": [2.52, 2.57]}, "band_gap_eV": {"HSE06": 1.91, "screened hybrid": 2.65, "r²SCAN+rVV10": 1.61, "rev-vdW-DF2": 1.19, "r²SCAN+rVV10 with spin–orbit coupling": 1.57, "G₀W₀ from r²SCAN, on HSE06's structure": 2.65}, "valence_band_from_the_vacuum_eV": {"HSE06": -5.12, "screened hybrid": -5.51, "r²SCAN+rVV10": -4.99, "rev-vdW-DF2": -4.71, "r²SCAN+rVV10 with spin–orbit coupling": -4.97}, "static_screening_length_in_r²SCAN+rVV10_Å": 46.0, "carriers_trapped_by_the_perfect_sheet": {"about": "In the same cells and methods, the sheet with no defect was searched for a pair of holes or of electrons that traps itself, from joined atoms and broken bonds, and in HSE06 for a single carrier, from a few distortions. A positive depth means that they are lower trapped than in the band, and a negative one that the state is metastable. No barrier to trapping was calculated, and none of this was checked against a measurement.", "states": [{"carriers": "an electron", "structure_in_HSE06": "No bond is made or broken. The largest moment is 0.23 μB, on Ge.", "transition": "(0/-1)", "below_the_conduction_band_eV": {"HSE06": -0.34, "screened hybrid": 0.04}}, {"carriers": "two electrons", "structure_in_HSE06": "Of the host's atoms, these have drawn together: Ge–Ge from 3.94 to 2.61 Å, Ge–Se from 3.45 to 2.61 Å and Ge–Se from 3.45 to 2.74 Å. Of the host's atoms, these have drawn apart: Ge–Se from 2.57 to 3.12 Å, Ge–Se from 2.57 to 3.16 Å and Ge–Se from 2.57 to 3.47 Å. The sheet bends by 0.3 Å across the cell.", "transition": "(0/-2)", "below_the_conduction_band_eV": {"HSE06": -0.17, "screened hybrid": 0.22, "r²SCAN+rVV10": -0.33}}]}, "formation_energy_eV_per_formula_unit": {"HSE06": -0.36, "r²SCAN+rVV10": -0.17, "rev-vdW-DF2": -0.29}}, "formation_energy_when_neutral_eV": {"caution": "Some of these results are doubtful; see the notes after them.", "from F₂ gas and solid Se (P3_121)": {"HSE06": -1.21, "r²SCAN+rVV10": -1.44, "rev-vdW-DF2": -1.25}, "on the two limits": "They are lower bounds, since a guest's own compounds with the host's elements may form first, which can raise them by several eV.", "Ge-rich, with F from F₂ gas": {"HSE06": -1.57, "r²SCAN+rVV10": -1.61, "rev-vdW-DF2": -1.54}, "Se-rich, with F from F₂ gas": {"HSE06": -1.21, "r²SCAN+rVV10": -1.44, "rev-vdW-DF2": -1.25}, "notes_on_the_results": {"caution": ["At the charge 0, r²SCAN+rVV10 has another shape or spin than HSE06, and rev-vdW-DF2 starts from that."]}}, "charge_with_the_Fermi_level_at_mid_gap": {"HSE06": "0 or -1", "screened hybrid": "0 or -1", "r²SCAN+rVV10": "0 or -1", "rev-vdW-DF2": "+1 or -1"}, "charges_stable_within_the_gap": {"HSE06": [1, 0, -1], "screened hybrid": [1, 0, -1]}, "charge_transition_levels": [{"transition": "(+1/0)", "caution": "Some of these results are doubtful; see the notes after them.", "from_the_vacuum_eV": {"HSE06": -4.29, "screened hybrid": -4.43, "r²SCAN+rVV10": -4.45, "rev-vdW-DF2": -3.97, "r²SCAN+rVV10 with spin–orbit coupling": -4.45}, "above_the_valence_band_eV": {"HSE06": 0.82, "screened hybrid": 1.08, "r²SCAN+rVV10": 0.54, "rev-vdW-DF2": 0.74, "r²SCAN+rVV10 with spin–orbit coupling": 0.52}, "below_the_conduction_band_eV": {"HSE06": 1.08, "screened hybrid": 1.57, "r²SCAN+rVV10": 1.06, "rev-vdW-DF2": 0.44, "r²SCAN+rVV10 with spin–orbit coupling": 1.05}, "notes_on_the_results": {"caution": ["At the charge 0, r²SCAN+rVV10 has another shape or spin than HSE06, and rev-vdW-DF2 starts from that."]}}, {"transition": "(0/-1)", "caution": "Some of these results are doubtful; see the notes after them.", "from_the_vacuum_eV": {"HSE06": -4.23, "screened hybrid": -4.27, "r²SCAN+rVV10": -4.23, "rev-vdW-DF2": -4.15, "r²SCAN+rVV10 with spin–orbit coupling": -4.23}, "above_the_valence_band_eV": {"HSE06": 0.88, "screened hybrid": 1.25, "r²SCAN+rVV10": 0.76, "rev-vdW-DF2": 0.57, "r²SCAN+rVV10 with spin–orbit coupling": 0.74}, "below_the_conduction_band_eV": {"HSE06": 1.03, "screened hybrid": 1.41, "r²SCAN+rVV10": 0.85, "rev-vdW-DF2": 0.62, "r²SCAN+rVV10 with spin–orbit coupling": 0.83}, "notes_on_the_results": {"caution": ["At the charge 0, r²SCAN+rVV10 has another shape or spin than HSE06, and rev-vdW-DF2 starts from that. At the charge -1 the same atoms were 0.2 eV lower as another defect, in r²SCAN+rVV10's rough search, which isn't counted."]}}, {"transition": "(-1/-2)", "caution": "Some of these results are doubtful; see the notes after them.", "from_the_vacuum_eV": {"HSE06": -2.98, "screened hybrid": -3.09, "r²SCAN+rVV10": -3.02, "rev-vdW-DF2": -3.17, "r²SCAN+rVV10 with spin–orbit coupling": -3.02}, "above_the_valence_band_eV": {"HSE06": 2.14, "screened hybrid": 2.42, "r²SCAN+rVV10": 1.97, "rev-vdW-DF2": 1.54, "r²SCAN+rVV10 with spin–orbit coupling": 1.95}, "below_the_conduction_band_eV": {"HSE06": -0.23, "screened hybrid": 0.23, "r²SCAN+rVV10": -0.36, "rev-vdW-DF2": -0.35, "r²SCAN+rVV10 with spin–orbit coupling": -0.38}, "notes_on_the_results": {"caution": ["In HSE06 and the screened hybrid the perfect sheet's own level for trapped electrons is deeper than this one or within 0.2 eV of it, so in this step the defect holds them little better, if at all. At the charge -1 the same atoms were 0.2 eV lower as another defect, in r²SCAN+rVV10's rough search, which isn't counted."]}}], "agreement_of_the_methods": "HSE06, r²SCAN+rVV10 and rev-vdW-DF2 agree on the sign of the formation energy from the elements, and span 0.23 eV, or 16% of the largest. HSE06, screened hybrid, r²SCAN+rVV10 and rev-vdW-DF2 agree on its charge at mid-gap, though a level lies close to there. From the vacuum, the 4 functionals' (+1/0) levels span 0.48 eV, or 25% of HSE06's gap. From the vacuum, the 4 functionals' (0/-1) levels span 0.12 eV, or 6% of HSE06's gap. From the vacuum, the 4 functionals' (-1/-2) levels span 0.19 eV, or 10% of HSE06's gap.", "states": [{"charge": 1, "method": "HSE06", "net_spin_μB": 0, "structure": "One F lies 0.78 Å inwards and 0.43 Å sideways from a site of Se, with 2 Ge at 1.99 and 2.06 Å. From it, that site's other neighbours are 1 Ge at 3.44 Å. Of the host's atoms, these have drawn together: Ge–Se from 3.45 to 2.75 Å. The sheet bends by 0.2 Å across the cell.", "Bader_charges_e": ["F -0.80"], "one_electron_levels_in_the_gap_eV": {"HSE06": [], "r²SCAN+rVV10 with spin–orbit coupling": []}, "charge_correction_eV": 0.57, "nearest_atoms": ["F 0.00 0.00 0.24", "Ge -0.32 -0.71 -1.59", "Ge 1.26 1.50 0.89", "Ge -2.56 2.13 1.10", "Se 1.47 2.31 -1.46", "Se 1.48 -2.47 -1.33", "Se 3.29 -0.03 0.93", "Ge -2.26 -2.97 1.38", "Se -2.28 -2.23 -1.05", "Ge 1.47 -2.98 1.17", "Se -2.30 2.30 -1.36", "Se -4.23 0.23 1.15", "Ge 3.38 -0.72 -1.50"], "next_states_found": [{"higher_by_eV": {"HSE06": 0.44}, "net_spin_μB": 0, "structure": "One Ge lies 1.26 Å inwards and 0.56 Å sideways from a site of Ge, with 2 Se at 2.46 and 2.54 Å and 2 Ge at 2.58 and 2.73 Å. One F lies 0.69 Å outwards and 0.88 Å sideways from a site of Se, with 1 Ge at 1.83 Å. From it, that site's other neighbours are 1 Ge at 3.02 Å. Those two sites are 2.53 Å apart. The sheet bends by 0.5 Å across the cell."}]}, {"charge": 0, "method": "HSE06", "net_spin_μB": 1, "structure": "One F lies 0.65 Å outwards and 0.93 Å sideways from a site of Se, with 1 Ge at 1.81 Å. From it, that site's other neighbours are 2 Ge at 2.87 and 3.38 Å. Of the host's atoms, these have drawn together: Ge–Ge from 3.94 to 2.74 Å. The sheet bends by 0.3 Å across the cell.", "largest_moments_μB": ["Ge 0.46", "Ge 0.28"], "Bader_charges_e": ["F -0.79"], "one_electron_levels_in_the_gap_eV": {"HSE06": ["1.13: down, empty, 78% on Ge, 21% on Se"], "r²SCAN+rVV10 with spin–orbit coupling": ["0.25: filled", "0.73: empty"]}, "nearest_atoms": ["F 0.45 0.12 2.00", "Ge 1.60 1.51 1.92", "Ge -1.91 1.07 0.66", "Ge -0.68 -0.64 -1.09", "Se 3.54 -0.15 1.50", "Ge 1.36 -3.02 1.57", "Se 1.38 1.98 -0.66", "Se 1.29 -2.16 -0.81", "Ge -2.35 -2.98 1.15", "Se -4.14 -0.14 0.91"], "next_states_found": [{"higher_by_eV": {"HSE06": 0.01}, "net_spin_μB": 1, "structure": "One Ge lies 1.44 Å inwards and 0.55 Å sideways from a site of Ge, with 2 Se at 2.49 and 2.53 Å and 2 Ge at 2.69 and 2.73 Å. One F lies 0.77 Å outwards and 1.04 Å sideways from a site of Se, with 1 Ge at 1.82 Å. From it, that site's other neighbours are 1 Ge at 2.98 Å. Those two sites are 2.53 Å apart. The sheet bends by 0.4 Å across the cell."}, {"higher_by_eV": {"HSE06": 0.16}, "net_spin_μB": 1, "structure": "One F lies 0.86 Å inwards and 0.49 Å sideways from a site of Se, with 2 Ge at 1.97 and 2.05 Å. From it, that site's other neighbours are 1 Ge at 3.26 Å. Around a taken site of Se, Ge–Ge has closed from 3.80 to 3.06 Å. The sheet bends by 0.2 Å across the cell."}]}, {"charge": -1, "method": "HSE06", "net_spin_μB": 0, "structure": "One Ge lies 0.87 Å inwards and 1.05 Å sideways from a site of Se, with 2 Se at 2.53 Å and 2 Ge at 2.62 and 2.64 Å. From it, that site's other neighbours are 1 Ge at 4.18 Å. One F lies 0.83 Å outwards and 1.14 Å sideways from a site of Se, with 1 Ge at 1.82 Å. A site of Ge is empty, and around it Se–Se is 3.61 Å, against 3.80 Å in the perfect sheet. Those two sites are 2.53 Å apart. Of the host's atoms, these have drawn apart: Ge–Se from 2.57 to 3.30 Å. The sheet bends by 0.4 Å across the cell.", "Bader_charges_e": ["Ge +0.34", "F -0.79"], "one_electron_levels_in_the_gap_eV": {"HSE06": ["0.20: filled, 51% on Ge, 49% on Se"], "r²SCAN+rVV10 with spin–orbit coupling": ["0.22 (×2): filled"]}, "charge_correction_eV": 0.58, "nearest_atoms": ["Ge 0.55 -0.73 0.54", "F -0.84 0.81 2.32", "Ge -2.10 2.11 2.09", "Ge 1.71 1.58 1.07", "Se -1.47 -1.58 -0.72", "Se 2.08 -2.17 -0.86", "Ge -1.18 -2.35 1.67", "Ge 2.18 -2.88 1.58", "Se -3.88 0.29 1.68", "Se -1.76 2.43 -0.47", "Se 1.97 2.53 -1.24", "Se 3.90 0.23 1.23", "Ge -3.62 -0.14 -0.78", "Ge 3.95 -0.47 -1.17", "Se 0.24 -4.45 1.39"], "next_states_found": [{"higher_by_eV": {"HSE06": 0.2}, "net_spin_μB": 0, "structure": "One Ge lies 0.56 Å inwards and 0.97 Å sideways from a site of Ge, with 2 Se at 2.58 and 2.61 Å and 1 Ge at 2.72 Å. One F lies 0.85 Å outwards and 0.99 Å sideways from a site of Se, with 1 Ge at 1.80 Å. From it, that site's other neighbours are 1 Ge at 3.79 Å. Those two sites are 2.58 Å apart. The sheet bends by 0.4 Å across the cell."}, {"higher_by_eV": {"HSE06": 0.24}, "net_spin_μB": 0, "structure": "One Ge lies 0.52 Å inwards and 1.09 Å sideways from a site of Se, with 3 Ge at 2.55, 2.60 and 2.71 Å and 1 Se at 2.60 Å. From it, that site's other neighbours are 1 Ge at 4.09 Å. One F lies 0.92 Å outwards and 1.08 Å sideways from a site of Se, with 1 Ge at 1.82 Å. A site of Ge is empty, and around it Se–Se is 3.89 Å, against 3.80 Å in the perfect sheet. Those two sites are 2.53 Å apart. Of the host's atoms, these have drawn apart: Ge–Se from 2.57 to 3.26 Å. The sheet bends by 0.3 Å across the cell."}]}, {"charge": -2, "method": "HSE06", "net_spin_μB": 1, "structure": "One Ge lies 0.87 Å inwards and 0.85 Å sideways from a site of Se, with 1 Se at 2.54 Å and 3 Ge at 2.57, 2.62 and 2.78 Å. From it, that site's other neighbours are 1 Ge at 4.00 Å. One F lies 1.01 Å outwards and 1.14 Å sideways from a site of Se, with 1 Ge at 1.81 Å. A site of Ge is empty, and around it Se–Se is 4.04 Å, against 3.80 Å in the perfect sheet. Those two sites are 2.53 Å apart. Of the host's atoms, these have drawn together: Ge–Se from 3.45 to 2.71 Å. Of the host's atoms, these have drawn apart: Ge–Se from 2.57 to 3.11 Å and Ge–Se from 2.57 to 3.48 Å. The sheet bends by 0.3 Å across the cell.", "largest_moments_μB": ["Ge 0.45", "Ge 0.14", "Se 0.11"], "Bader_charges_e": ["Ge +0.13", "F -0.79"], "one_electron_levels_in_the_gap_eV": {"HSE06": ["0.59: up, filled, 64% on Ge, 35% on Se", "0.19: down, filled, 57% on Ge, 43% on Se", "1.61: down, empty, 69% on Ge, 30% on Se"], "r²SCAN+rVV10 with spin–orbit coupling": ["0.17: filled", "0.21: filled", "0.57: filled", "1.30: empty"]}, "charge_correction_eV": 2.26, "nearest_atoms": ["Ge 0.58 -0.54 0.49", "F -0.85 0.76 2.45", "Ge -2.25 1.83 2.03", "Ge 1.92 1.46 1.38", "Se 2.07 -1.96 -1.00", "Ge -1.27 -2.24 1.21", "Ge 2.12 -2.67 1.42", "Se -1.93 -2.45 -1.19", "Se -1.71 2.24 -0.47", "Se -3.82 -0.11 1.38", "Se 2.05 2.45 -0.96", "Se 4.10 0.15 1.27", "Ge 4.05 -0.39 -1.17", "Ge -3.71 -0.64 -1.12", "Se 0.25 -4.34 1.27"]}], "lowest_neutral_shapes_of_the_search": [{"method": "r²SCAN+rVV10, roughly, in the small cell", "above_the_lowest_eV": 0.0, "net_spin_μB": 1, "structure": "One Ge lies 0.73 Å inwards and 0.74 Å sideways from a site of Ge, with 2 Se at 2.51 and 2.54 Å and 1 Ge at 2.76 Å. One F lies 0.48 Å outwards and 0.92 Å sideways from a site of Se, with 1 Ge at 1.82 Å. From it, that site's other neighbours are 1 Ge at 3.28 Å. Those two sites are 2.56 Å apart. The sheet bends by 0.2 Å across the cell."}, {"method": "r²SCAN+rVV10, roughly, in the small cell", "above_the_lowest_eV": 0.05, "net_spin_μB": 1, "structure": "One F lies 0.81 Å inwards and 0.52 Å sideways from a site of Se, with 2 Ge at 1.96 and 2.08 Å. From it, that site's other neighbours are 1 Ge at 3.25 Å. Around a taken site of Se, Ge–Ge has closed from 3.77 to 3.13 Å."}, {"method": "r²SCAN+rVV10, roughly, in the small cell", "above_the_lowest_eV": 0.07, "net_spin_μB": 1, "structure": "One Ge lies 1.45 Å inwards and 0.55 Å sideways from a site of Ge, with 2 Se at 2.49 and 2.53 Å and 2 Ge at 2.67 and 2.71 Å. One F lies 0.67 Å outwards and 1.03 Å sideways from a site of Se, with 1 Ge at 1.82 Å. From it, that site's other neighbours are 1 Ge at 2.93 Å. Those two sites are 2.53 Å apart. The sheet bends by 0.2 Å across the cell."}, {"method": "r²SCAN+rVV10, roughly, in the small cell", "above_the_lowest_eV": 0.09, "net_spin_μB": 1, "structure": "One F lies 0.67 Å inwards and 0.54 Å sideways from a site of Se, with 1 Ge at 1.84 Å. From it, that site's other neighbours are 2 Ge at 2.98 Å. Around a taken site of Se, Ge–Ge has closed from 3.77 to 3.25 Å."}], "run_times": ["r²SCAN+rVV10 single point in our DFT code (48 atoms): 20 s on 4 vCPUs (AMD EPYC).", "r²SCAN+rVV10 rough relaxations of the search, up to eight in turn, in our DFT code, 17 runs (48 atoms): 378 to 5,485 s each on 4 vCPUs (AMD EPYC, Intel Xeon).", "relaxations with a learned potential, and not DFT (48 atoms): 11 s on one shared H100.", "relaxations with the learned potential PET-MAD, and not DFT (48 atoms): 91 s on 16 vCPUs (AMD EPYC).", "r²SCAN+rVV10 single point in our DFT code, 6 runs (100 atoms): 56 to 166 s each on 16 vCPUs (AMD EPYC, AMD EPYC 9755, Intel Xeon).", "r²SCAN+rVV10 relaxation in our DFT code, 14 runs (100 atoms): 163 to 1,086 s each on 16 vCPUs (AMD EPYC, AMD EPYC 9755, Intel Xeon).", "HSE06 single point in our DFT code (100 atoms): 16 s on one H200.", "HSE06 relaxation in our DFT code, 13 runs (100 atoms): 21 to 36 s each on one H100.", "HSE06 search for a lower electronic state in our DFT code, 5 runs (100 atoms): 47 to 54 s each on one H100.", "r²SCAN+rVV10 search for a lower electronic state in our DFT code, 5 runs (100 atoms): 344 to 584 s each on 16 vCPUs (AMD EPYC 9755, Intel Xeon).", "screened hybrid single point in our DFT code (100 atoms): 41 s on one H200.", "screened hybrid single point with a search for a lower electronic state in our DFT code, 4 runs (100 atoms): 58 to 157 s each on one H100.", "rev-vdW-DF2 single point in our DFT code (100 atoms): 39 s on 16 vCPUs (AMD EPYC).", "rev-vdW-DF2 relaxation with a search for a lower electronic state in our DFT code, 4 runs (100 atoms): 204 to 557 s each on 16 vCPUs (AMD EPYC, AMD EPYC 9755, Intel Xeon).", "r²SCAN+rVV10 spin–orbit single point in our DFT code (100 atoms): 13 s on one H200.", "r²SCAN+rVV10 spin–orbit single point with a search for a lower electronic state in our DFT code, 4 runs (100 atoms): 15 to 43 s each on one H100."]}